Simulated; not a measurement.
{"formula": "Nd10OSe14", "space_group": "I4_1/acd", "property": "a calculation that gave no result", "of": "the gap in a hybrid made for molecules, with unscreened exchange at long range", "method": {"name": "a long-range corrected hybrid, starting from the crystal as relaxed in r²SCAN+rVV10", "program": "The DFT code for the ground state", "settings": {"hybrid": "CAM-B3LYP"}, "in_general": "CAM-B3LYP (Yanai et al., 2004) and LC-ωPBE (Vydrov and Scuseria, 2006) lack a crystal's screening. Spin–orbit coupling and zero-point motion are left out. Allowing for those, in our tests CAM-B3LYP's gaps were 1 to 3 eV too wide in semiconductors and main-group oxides, and LC-ωPBE's 4 to 5, reaching 5 and 7 with partly filled d shells. CAM-B3LYP was within about 1 eV in alkali halides and alkaline-earth fluorides. The DFT code gives the levels and the moments. Our own scripts find the band edges, taking levels between the k-mesh's points from a like hybrid of shorter range.", "caveats": ["Our PAW files hold the 4f electrons of Nd in the core, as those of a trivalent ion, so its 4f moments and levels are left out unless a method treats that shell by name."]}, "notes": ["Its times may leave out other runs that it had begun."], "structure": {"origin_choice": 2, "cell": {"a": 15.652, "c": 20.69}, "sites": [["Nd", "16f", 0.1336, 0.3836, 0.125], ["Nd", "32g", 0.0048, 0.1209, 0.8097], ["Nd", "32g", 0.1298, 0.0271, 0.0474], ["O", "8a", 0, 0.25, 0.375], ["Se", "16e", 0.3541, 0, 0.25], ["Se", "32g", 0.0225, 0.1185, 0.5024], ["Se", "32g", 0.0386, 0.0705, 0.1717], ["Se", "32g", 0.1566, 0.0713, 0.9071]], "relaxed_in": "r²SCAN+rVV10", "starting_structure": "a measured one from the Crystallography Open Database"}, "notes_on_the_results": {"notes": ["For this cell, the quick way to the hybrid's levels needs more memory than its run had here, and the other way might outlast the hours that it's given."]}, "run_times": {"this_calculation": ["The DFT code, check of an input that wasn't run, unfinished: 10 s on 32 vCPUs (AMD EPYC)."]}}